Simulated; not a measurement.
{"formula": "Ta5Si3", "space_group": "I4/mcm", "property": "vacancy", "of": {"defect": "Ta vacancy", "site": ["Ta", "4b", 0, 0.5, 0.25], "charge": 0}, "method": {"name": "r²SCAN supercell, relaxed in a fixed cell", "program": "dft", "known_error": "In 25 pure metals the vacancy's energy was 0.3 eV from the measured one on average and up to 1.1 eV off; no alloy or metallic compound was checked, and of magnetic compounds only two oxides, whose O vacancies were 0.3 and 0.9 eV too high."}, "notes": ["It is in a supercell of 48 atoms that repeats every 10.0 Å.", "In the compound the chemical potential of Ta is at most its element's, and wherever it is lower, the vacancy costs less by as much.", "An element's sites are numbered in the order in which the structure lists them.", "The values leave out spin–orbit coupling.", "The remaining notes are on the crystal's structure and ground state.", "A real form can lie above another if it is made at high pressure or temperature. DFT can also misrank two forms, as r²SCAN puts rutile above anatase, and hcp Co above bcc."], "caution": "The crystal's structure or ground state is in some doubt; see the notes after the results.", "values": {"formation_energy_with_its_atom_put_in_its_element_eV": 2.45, "the_same_with_no_atom_moved_eV": 3.19, "element_as": "bcc Ta (space group Im-3m)", "change_of_net_moment_muB": 0.0}, "structure": {"cell": {"a": 9.957, "c": 5.094}, "sites": [["Ta", "4b", 0, 0.5, 0.25], ["Ta", "16k", 0.0751, 0.2198, 0], ["Si", "4a", 0, 0, 0.25], ["Si", "8h", 0.1653, 0.6653, 0]], "relaxed_in": "r²SCAN", "starting_structure": "a measured one from the Crystallography Open Database"}, "ground_state": {"method": "r²SCAN", "program": "dft", "energy_above_hull_meV_per_atom": 53, "magnetic_order": "none"}, "notes_on_the_results": {"notes": ["Of the sites that DFT relaxed, the cheapest is Ta1.", "Relaxing moves the nearest atoms: 2 Ta by 0.23 Å inwards on average; 4 Si by 0.08 Å inwards on average.", "The final run's finer k-points raised the vacancy's energy by 0.09 eV, which is included. A learned potential (PET-OMat) gave DFT its first guesses, and found no other low minimum by pushing the atoms around this vacancy. Also relaxed: Ta2, 0.76 eV higher (its largest move is Si's 0.13 Å). That comparison is only on the relaxation's coarser k-points.", "The remaining notes are on the crystal's structure and ground state.", "The crystal lies 53 meV per atom above another structure of this formula, a measured one (COD 1528331) in space group I4/mcm too but with its atoms arranged differently.", "Spin–orbit coupling takes the ground state's density of states at the Fermi level from 0.42 to 0.33 per eV per atom."]}, "run_times": {"this_property": ["The learned potential PET-OMat, relaxations of a supercell with a vacancy (47 atoms, 2 defect positions): 26 s on 16 vCPUs (AMD EPYC).", "r²SCAN relaxation in a fixed cell, 3 runs (3×3×3 k-mesh): from 25 s (47 atoms, 4 steps) to 45 s (47 atoms, 5 steps) on 16 vCPUs (AMD EPYC), summing to 99 s.", "r²SCAN single point, 7 runs: from 28 s (47 atoms, 3×3×3 k-mesh) to 2.0 min (16 atoms, 600 k-points) on 16 vCPUs, summing to 7.2 min.", "r²SCAN single point, 2 runs: 8 s (16 atoms, 81 k-points) and 46 s (47 atoms, 3×3×3 k-mesh) on 4 vCPUs (AMD EPYC).", "Together these used 2.5 vCPU-hours.", "Its runs, timed or not, include those on the perfect crystal, but not any shared ones behind its element's energy."]}}